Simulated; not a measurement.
{"formula": "NaAlSiO4", "space_group": "P2_13", "property": "phonon spectrum", "method": {"name": "harmonic phonons by finite displacements in r²SCAN", "program": "Our DFT code for the forces and phonopy 4.13 for the interpolation, with our own scripts for the force constants and sums", "known_error": "In our tests of r²SCAN, 11 of 136 crystals with a measured structure had an imaginary mode, and in 7 crystals whose lowest mode was at 20i to 73i cm⁻¹, VASP's lay within 9 cm⁻¹ of it."}, "notes": ["The force constants are from frozen waves at 4 distinct wavevectors, on a superlattice that is at least 14 Å across.", "The LO–TO splitting is from Born charges and ε∞ found by perturbation theory in our DFT code with r²SCAN.", "The optical frequencies at Γ are without the shift of the longitudinal modes.", "The zone's boundary is listed only where a wave doubles the cell.", "The dispersion's lines are in the reciprocal axes of the conventional cell, and run from Γ up to the wave that doubles the primitive cell. A point with * is interpolated, which is least sure for the lowest branches, and can make a real mode imaginary. At ζ = 0 the longitudinal modes have their shift for that direction. A mode with * that lies below the lowest calculated one may be the interpolation's own error.", "A negative frequency is an imaginary one.", "The remaining notes are on the crystal's structure and ground state.", "A real form can lie above another if it is made at high pressure or temperature. DFT can also misrank two forms, as r²SCAN puts rutile above anatase, and hcp Co above bcc.", "The gap in r²SCAN is typically 20 to 30% too narrow, by our tests."], "caution": "Some of these results are doubtful; see the notes after them.", "structure": {"cell": {"a": 7.335}, "sites": [["Na", "4a", 0.2732, 0.2732, 0.2732], ["Al", "4a", 0.7843, 0.7843, 0.7843], ["Si", "4a", 0.5226, 0.5226, 0.5226], ["O", "4a", 0.6486, 0.6486, 0.6486], ["O", "12b", 0.0277, 0.372, 0.8343]], "relaxed_in": "r²SCAN", "starting_structure": "a calculated one from the Materials Project"}, "values": {"has_imaginary_modes": true, "most_imaginary_frequency_cm-1": -43, "most_imaginary_at": "R", "highest_frequency_cm-1": 1163, "optical_frequencies_at_gamma_cm-1": [-30, -30, 55, 55, 55, 78, 89, 89, 89, 101, 101, 101, 181, 181, 181, 188, 188, 199, 199, 199, 225, 240, 240, 240, 259, 261, 261, 261, 280, 280, 305, 305, 305, 337, 337, 352, 352, 352, 379, 379, 379, 394, 394, 394, 416, 416, 458, 473, 473, 473, 552, 552, 552, 575, 575, 575, 681, 684, 684, 684, 702, 702, 705, 705, 705, 972, 972, 973, 973, 973, 996, 996, 996, 996, 1046, 1046, 1046, 1077, 1129, 1129, 1129], "highest_longitudinal_frequency_at_gamma_cm-1": 1163, "frequencies_at_zone_boundary_cm-1": {"R": [-43, -43, -43, -43, 41, 41, 41, 41, 94, 94, 94, 94, 126, 126, 126, 126, 189, 189, 189, 189, 210, 210, 210, 210, 252, 252, 252, 252, 259, 259, 259, 259, 313, 313, 313, 313, 337, 337, 337, 337, 381, 381, 381, 381, 421, 421, 421, 421, 436, 436, 436, 436, 487, 487, 487, 487, 650, 650, 650, 650, 686, 686, 686, 686, 698, 698, 698, 698, 971, 971, 971, 971, 995, 995, 995, 995, 1043, 1043, 1043, 1043, 1126, 1126, 1126, 1126], "X": [-26, -26, 56, 56, 75, 75, 94, 94, 99, 99, 129, 129, 135, 135, 148, 148, 157, 157, 172, 172, 187, 187, 203, 203, 218, 218, 234, 234, 249, 249, 277, 277, 286, 286, 318, 318, 345, 345, 349, 349, 361, 361, 390, 390, 411, 411, 419, 419, 439, 439, 456, 456, 523, 523, 543, 543, 572, 572, 639, 639, 684, 684, 698, 698, 704, 704, 715, 715, 972, 972, 973, 973, 988, 988, 1002, 1002, 1039, 1039, 1057, 1057, 1097, 1097, 1152, 1152], "M": [41, 41, 48, 48, 81, 81, 90, 90, 110, 110, 113, 113, 120, 120, 140, 140, 163, 163, 166, 166, 197, 197, 211, 211, 230, 230, 241, 241, 254, 254, 258, 258, 276, 276, 321, 321, 347, 347, 352, 352, 374, 374, 387, 387, 413, 413, 427, 427, 439, 439, 443, 443, 501, 501, 518, 518, 611, 611, 634, 634, 678, 678, 693, 693, 711, 711, 715, 715, 972, 972, 972, 972, 989, 989, 1004, 1004, 1037, 1037, 1054, 1054, 1101, 1101, 1147, 1147]}, "dispersion_cm-1": {"(ζ, 0, 0)": {"ζ = 0": [-30, -30, 0, 0, 0, 55, 55, 57, 78, 89, 89, 98, 101, 101, 106, 181, 181, 188, 188, 191, 199, 199, 199, 225, 240, 240, 246, 259, 261, 261, 262, 280, 280, 305, 305, 306, 337, 337, 352, 352, 361, 379, 379, 379, 394, 394, 397, 416, 416, 458, 473, 473, 507, 552, 552, 560, 575, 575, 583, 681, 684, 684, 690, 702, 702, 705, 705, 710, 972, 972, 973, 973, 985, 996, 996, 996, 1043, 1046, 1046, 1068, 1077, 1129, 1129, 1163], "ζ = 1/4*": [-31, -28, 33, 44, 63, 66, 75, 78, 85, 89, 100, 106, 120, 124, 126, 160, 166, 176, 179, 186, 191, 195, 207, 225, 231, 235, 240, 245, 245, 253, 274, 276, 277, 298, 311, 319, 333, 340, 349, 356, 365, 368, 382, 395, 397, 401, 409, 416, 423, 456, 462, 467, 511, 539, 546, 553, 573, 577, 601, 670, 681, 687, 691, 701, 701, 707, 709, 713, 972, 972, 973, 974, 986, 991, 999, 1001, 1041, 1042, 1051, 1064, 1084, 1113, 1142, 1160], "ζ = 1/3*": [-34, -22, 52, 53, 65, 67, 78, 87, 100, 101, 106, 118, 129, 131, 131, 154, 156, 168, 176, 180, 191, 194, 208, 211, 223, 233, 234, 238, 246, 253, 276, 277, 277, 296, 313, 321, 335, 342, 350, 355, 363, 365, 384, 394, 404, 406, 415, 415, 427, 455, 455, 463, 515, 533, 544, 549, 572, 575, 614, 661, 682, 686, 693, 701, 702, 706, 711, 715, 972, 972, 973, 974, 987, 990, 1000, 1002, 1040, 1041, 1053, 1062, 1088, 1108, 1146, 1158], "ζ = 1/2": [-26, -26, 56, 56, 75, 75, 94, 94, 99, 99, 129, 129, 135, 135, 148, 148, 157, 157, 172, 172, 187, 187, 203, 203, 218, 218, 234, 234, 249, 249, 277, 277, 286, 286, 318, 318, 345, 345, 349, 349, 361, 361, 390, 390, 411, 411, 419, 419, 439, 439, 456, 456, 523, 523, 543, 543, 572, 572, 639, 639, 684, 684, 698, 698, 704, 704, 715, 715, 972, 972, 973, 973, 988, 988, 1002, 1002, 1039, 1039, 1057, 1057, 1097, 1097, 1152, 1152]}, "(ζ, ζ, 0)": {"ζ = 0": [-30, -30, 0, 0, 0, 55, 55, 57, 78, 89, 89, 98, 101, 101, 106, 181, 181, 188, 188, 191, 199, 199, 199, 225, 240, 240, 246, 259, 261, 261, 262, 280, 280, 305, 305, 306, 337, 337, 352, 352, 361, 379, 379, 379, 394, 394, 397, 416, 416, 458, 473, 473, 507, 552, 552, 560, 575, 575, 583, 681, 684, 684, 690, 702, 702, 705, 705, 710, 972, 972, 973, 973, 985, 996, 996, 996, 1043, 1046, 1046, 1068, 1077, 1129, 1129, 1163], "ζ = 1/12*": [-32, -26, 19, 25, 29, 53, 61, 67, 78, 85, 96, 100, 101, 107, 114, 175, 179, 182, 187, 187, 195, 199, 203, 228, 238, 240, 246, 249, 256, 262, 269, 276, 278, 302, 307, 312, 335, 337, 350, 356, 362, 378, 379, 382, 395, 398, 399, 416, 417, 458, 471, 472, 507, 548, 549, 558, 575, 581, 584, 679, 682, 686, 691, 701, 702, 703, 709, 710, 972, 972, 973, 974, 985, 994, 997, 999, 1043, 1044, 1048, 1067, 1079, 1122, 1136, 1162], "ζ = 1/4*": [23, 26, 46, 54, 66, 69, 74, 85, 91, 95, 109, 121, 123, 129, 134, 140, 158, 171, 175, 180, 195, 199, 205, 216, 224, 235, 241, 247, 249, 255, 263, 268, 278, 289, 311, 329, 334, 342, 349, 357, 365, 375, 380, 394, 400, 406, 414, 420, 426, 452, 456, 463, 504, 528, 533, 540, 585, 592, 607, 664, 679, 687, 694, 699, 705, 707, 709, 717, 972, 972, 973, 974, 987, 990, 1000, 1003, 1039, 1040, 1051, 1061, 1089, 1109, 1144, 1156], "ζ = 1/2": [41, 41, 48, 48, 81, 81, 90, 90, 110, 110, 113, 113, 120, 120, 140, 140, 163, 163, 166, 166, 197, 197, 211, 211, 230, 230, 241, 241, 254, 254, 258, 258, 276, 276, 321, 321, 347, 347, 352, 352, 374, 374, 387, 387, 413, 413, 427, 427, 439, 439, 443, 443, 501, 501, 518, 518, 611, 611, 634, 634, 678, 678, 693, 693, 711, 711, 715, 715, 972, 972, 972, 972, 989, 989, 1004, 1004, 1037, 1037, 1054, 1054, 1101, 1101, 1147, 1147]}, "(ζ, ζ, ζ)": {"ζ = 0": [-30, -30, 0, 0, 0, 55, 55, 57, 78, 89, 89, 98, 101, 101, 106, 181, 181, 188, 188, 191, 199, 199, 199, 225, 240, 240, 246, 259, 261, 261, 262, 280, 280, 305, 305, 306, 337, 337, 352, 352, 361, 379, 379, 379, 394, 394, 397, 416, 416, 458, 473, 473, 507, 552, 552, 560, 575, 575, 583, 681, 684, 684, 690, 702, 702, 705, 705, 710, 972, 972, 973, 973, 985, 996, 996, 996, 1043, 1046, 1046, 1068, 1077, 1129, 1129, 1163], "ζ = 1/4*": [-45, 34, 41, 51, 52, 72, 81, 85, 103, 103, 116, 122, 125, 131, 133, 151, 158, 160, 177, 186, 187, 196, 202, 203, 229, 231, 243, 249, 255, 258, 262, 267, 279, 298, 310, 329, 331, 342, 348, 355, 364, 379, 381, 395, 403, 413, 418, 418, 431, 447, 452, 459, 494, 514, 522, 529, 598, 603, 618, 670, 680, 683, 694, 696, 697, 709, 712, 714, 971, 972, 973, 973, 987, 991, 1000, 1003, 1038, 1039, 1050, 1057, 1096, 1109, 1144, 1152], "ζ = 1/3*": [-47, 22, 36, 40, 49, 64, 68, 79, 93, 95, 103, 106, 132, 136, 146, 152, 158, 166, 177, 190, 192, 199, 207, 209, 226, 241, 246, 249, 255, 257, 259, 264, 292, 299, 316, 327, 334, 340, 345, 347, 367, 380, 382, 391, 414, 418, 423, 425, 436, 437, 440, 450, 487, 496, 509, 511, 617, 622, 635, 662, 682, 682, 689, 692, 697, 709, 709, 709, 971, 972, 972, 973, 989, 991, 1000, 1002, 1038, 1038, 1049, 1051, 1106, 1110, 1141, 1144], "ζ = 1/2": [-43, -43, -43, -43, 41, 41, 41, 41, 94, 94, 94, 94, 126, 126, 126, 126, 189, 189, 189, 189, 210, 210, 210, 210, 252, 252, 252, 252, 259, 259, 259, 259, 313, 313, 313, 313, 337, 337, 337, 337, 381, 381, 381, 381, 421, 421, 421, 421, 436, 436, 436, 436, 487, 487, 487, 487, 650, 650, 650, 650, 686, 686, 686, 686, 698, 698, 698, 698, 971, 971, 971, 971, 995, 995, 995, 995, 1043, 1043, 1043, 1043, 1126, 1126, 1126, 1126]}}, "density_of_states": {"bin_width_cm-1": 100, "percent_of_modes": [10, 15, 14, 12, 10, 5, 8, 5, 0, 7, 8, 4], "percent_imaginary": 1.1}, "mean_frequency_cm-1": null, "zero_point_energy_meV_per_atom": null, "vibrational_entropy_J_per_K_mol_atoms": null, "isochoric_heat_capacity_J_per_K_mol_atoms": null}, "ground_state": {"method": "r²SCAN", "program": "our DFT code", "energy_above_hull_meV_per_atom": 18, "magnetic_order": "none"}, "notes_on_the_results": {"notes": ["There are imaginary modes at 3 of the 4 wavevectors that were calculated. The lowest calculated mode is 43i cm⁻¹ at R. It has 63% of its kinetic energy on O, 13% on Al, 12% on Si and 11% on Na. O moves furthest. So the crystal would distort at 0 K, unless zero-point motion prevents it. Heat can make such a structure stable, which harmonic phonons can't show.", "The sums over the modes don't count as values, since they need every mode to be real. With every imaginary mode, which is 1.1% of all, taken as a real one of the same size, the sums over the zone give a mean frequency of 466 cm⁻¹, a zero-point energy of 86.6 meV per atom, and at 298 K an entropy of 18.7 and a heat capacity of 16.7 J/(K·mol of atoms). The lowest gap in the spectrum runs from 473 to 485 cm⁻¹.", "The remaining notes are on the crystal's structure and ground state.", "The crystal lies 18 meV per atom above another structure of this formula, a measured one (COD 2100988) in space group Pca2_1."]}, "run_times": {"this_property": ["Our DFT code, r²SCAN single point (28 atoms, 32 k-points): 14 s on 4 vCPUs (AMD EPYC).", "Our DFT code, r²SCAN single point, 64 runs: from 8 s (28 atoms, 32 k-points) to 21 s (56 atoms, 16 k-points) on 16 vCPUs (AMD EPYC), summing to 16 min.", "Our DFT code, r²SCAN DFPT permittivity and Born charges with their ground state (28 atoms, 3×3×3 k-mesh, further k-points of its own for the field's response): 11 s on 16 vCPUs (AMD EPYC).", "phonopy, phonon spectrum and thermal properties from given force constants (28 atoms): 4 s on 4 vCPUs (AMD EPYC).", "phonopy, phonon density of states from given force constants (28 atoms): 2 s on 4 vCPUs (AMD EPYC).", "phonopy, phonon dispersion from given force constants (28 atoms): 2 s on 4 vCPUs (AMD EPYC).", "Together these used 4.4 vCPU-hours."]}}